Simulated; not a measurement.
{"formula": "Zn2GeSiN4", "space_group": "P2_1", "property": "Seebeck coefficient against doping and temperature", "of": {"carriers": "holes"}, "method": {"name": "Boltzmann equation at a constant relaxation time, on HSE06's bands with spin–orbit coupling, as our own script fitted them to its levels and r²SCAN's", "program": "The DFT code and BoltzTraP2 26.3.1", "known_error": "In our only tests with gaps over 1 eV in r²SCAN, on three oxides and TiCoSb, whose gaps reach 2.2 eV, it fell short of all 14 measured coefficients, typically by a third."}, "notes": ["BoltzTraP2 interpolated the bands from 348 k-points that symmetry leaves distinct, and misses further points near the edges by about 2 meV.", "Each mass is that of one parabolic band with as many holes and the same conductivity or Seebeck coefficient.", "The values without an axis are for grains of all orientations side by side. In so low a symmetry the axes are the conductivity's principal ones, which are found anew at each doping and temperature.", "While one sign of carrier conducts, the coefficient depends on how the relaxation time changes with energy, and not on its length. The second set of values has scattering in proportion to the density of states, which in doped crystals missed measurements by more, nearly always falling short, and sometimes had the wrong sign.", "Doping only moves the Fermi level in the static crystal's bands, which is crude at 10²¹ per cm³. Phonon drag and polarons are left out, and whether the crystal can be so doped or so heated isn't calculated.", "The remaining notes are on the crystal's structure and ground state.", "The gap in r²SCAN is typically 20 to 30% too narrow, by our tests."], "caution": "Some of these results are doubtful; see the notes after them.", "structure": {"cell": {"a": 5.343, "b": 5.098, "c": 6.342, "beta": 90.25}, "sites": [["Zn", "2a", 0.0787, 0, 0.3721], ["Zn", "2a", 0.4106, 0.5009, 0.8788], ["Ge", "2a", 0.4245, 0.503, 0.3704], ["Si", "2a", 0.0742, -0.0011, 0.8786], ["N", "2a", 0.0573, 0.3423, 0.9035], ["N", "2a", 0.091, 0.4007, 0.3482], ["N", "2a", 0.3864, 0.8991, 0.8603], ["N", "2a", 0.4361, 0.8653, 0.3879]], "relaxed_in": "r²SCAN", "starting_structure": "a calculated one from the Materials Project"}, "values": {"net_doping_per_cm3": [1e+18, 1e+19, 1e+20, 1e+21], "seebeck_coefficient_microvolt_per_K": {"300 K": [674, 478, 294, 148], "600 K": [802, 603, 406, 219], "900 K": [848, 650, 452, 257]}, "seebeck_coefficient_with_scattering_by_density_of_states_microvolt_per_K": {"300 K": [530, 334, 154, 53], "600 K": [685, 487, 293, 129], "900 K": [767, 569, 372, 190]}, "seebeck_coefficient_by_axis_microvolt_per_K": {"best conducting": {"300 K": [644, 447, 265, 126], "600 K": [774, 576, 380, 195], "900 K": [860, 662, 464, 265]}, "second": {"300 K": [724, 527, 339, 178], "600 K": [829, 631, 433, 238], "900 K": [826, 628, 430, 236]}, "third": {"300 K": [697, 499, 309, 149], "600 K": [812, 614, 417, 228], "900 K": [866, 668, 470, 276]}}, "conductivity_over_relaxation_time_1e18_per_ohm_m_s": {"300 K": [0.016, 0.16, 1.6, 13], "600 K": [0.012, 0.12, 1.1, 11], "900 K": [0.0091, 0.091, 0.91, 8.7]}, "conductivity_over_relaxation_time_by_axis_1e18_per_ohm_m_s": {"best conducting": {"300 K": [0.027, 0.27, 2.5, 18], "600 K": [0.015, 0.15, 1.5, 13], "900 K": [0.011, 0.11, 1.1, 10]}, "second": {"300 K": [0.013, 0.13, 1.3, 14], "600 K": [0.012, 0.12, 1.2, 12], "900 K": [0.011, 0.11, 1.1, 9.7]}, "third": {"300 K": [0.0091, 0.091, 0.91, 8.3], "600 K": [0.0072, 0.072, 0.72, 6.8], "900 K": [0.0061, 0.061, 0.61, 5.9]}}, "fermi_level_below_the_valence_band_top_eV": {"300 K": [-0.12, -0.06, 0.0, 0.08], "600 K": [-0.33, -0.22, -0.1, 0.04], "900 K": [-0.57, -0.39, -0.21, -0.03]}, "conductivity_mass_in_electron_masses": {"300 K": [1.7, 1.7, 1.8, 2.1], "600 K": [2.4, 2.4, 2.5, 2.7], "900 K": [3.1, 3.1, 3.1, 3.3]}, "seebeck_mass_in_electron_masses": {"300 K": [4.1, 4.1, 4.5, 6.0], "600 K": [5.4, 5.4, 5.5, 5.6], "900 K": [5.2, 5.2, 5.2, 5.2]}, "highest_power_factor_over_relaxation_time_1e10_W_per_m_K2_s": {"300 K": 29, "600 K": 51, "900 K": 57}, "doping_at_that_power_factor_per_cm3": {"300 K": 1e+21, "600 K": 1e+21, "900 K": 1e+21}, "seebeck_coefficient_at_that_power_factor_microvolt_per_K": {"300 K": 148, "600 K": 219, "900 K": 257}, "gap_of_these_bands_eV": 4.16}, "ground_state": {"method": "r²SCAN", "program": "dft", "energy_above_hull_meV_per_atom": 6, "magnetic_order": "none"}, "notes_on_the_results": {"notes": ["The bands are r²SCAN's, corrected by a fit to HSE06's own levels at 41 k-points. Near the edges the fit misses a point that is left out of it by about 5 meV, on average.", "The bands have a gap of 4.16 eV, against a gap of 3.17 eV in r²SCAN with spin–orbit coupling.", "Within 0.3 eV of their top, the valence bands have maxima at Γ (one valley), at a point near k = (0.29, 0, 0.45) (2 valleys, 0.04 eV lower), at Γ (one valley, 0.07 eV lower), at the zone-boundary point k = (0.5, 0, 0) (one valley, 0.07 eV lower) and further off at other points. Here k is in the reciprocal axes of the conventional cell. Valleys with a barrier of under 15 meV between them count as one.", "The highest power factor is sought among the dopings of 10¹⁷ to 10²¹ per cm³ that give the coefficient the carriers' own sign, and leave the Fermi level within 0.5 eV of the gap. At 300, 600 and 900 K it is still rising at one of those limits."]}, "run_times": {"this_property": ["r²SCAN+SOC single point with band energies, 6 runs (16 atoms, 54 k-points): from 11 s (bands at 11 k-points) to 41 s (bands at 111 k-points) on 16 vCPUs, summing to 2.8 min.", "Gaussian-process model of a hybrid's correction to the bands, 3 runs: 2 to 4 s each on 4 vCPUs (AMD EPYC), summing to 8 s.", "HSE06+SOC single point with band energies, 2 runs (16 atoms, 24 k-points, light settings): 97 s (bands at 12 k-points) and 2.2 min (bands at 18 k-points) on 16 vCPUs (AMD EPYC).", "BoltzTraP2, band interpolation and Boltzmann transport (16 atoms, 18 bands, 348 irreducible k-points): 9 s on 4 vCPUs (AMD EPYC).", "BoltzTraP2, band interpolation and search for valleys (16 atoms, 18 bands, 348 irreducible k-points): 5 s on 4 vCPUs (AMD EPYC).", "Together these used 1.8 vCPU-hours."]}}